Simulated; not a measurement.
{"property": "migration barrier, by several methods", "host": "Ga2O3", "host_structure": "β-phase", "defect": "interstitial As", "charge": 5, "unpaired_electrons": 0, "definition": "The highest point of the lowest path that was found on which the guest can travel without end in at least one direction, counted from the defect's lowest form (a form is a relaxed local minimum), at a fixed charge and spin. As for diffusion in equilibrium, the path needn't pass through that form, though a guest that starts there has to get out of it first. The guest may take a host atom's site while that atom stays beside it (within 3.3 Å for the lowest form, unless the path has a lower one, and about 4.5 Å on the way, or 0.3 Å more in the larger cell). It leaves out the energy to form the defect, and any trapping at others. That path is r²SCAN's, for travel along [0 0 1]. A rough first look in r²SCAN tried the charges +5, +3, +1 and −1. This one was taken as the lowest of those over part of the gap. It needn't be the stable one at a given Fermi level.", "in_every_method": "The structures are r²SCAN's, in fixed supercells on the host's r²SCAN lattice, and the other methods' values are at those. A method shares the doubts of those that it builds on. There is no zero-point, thermal or spin–orbit term, and the two functionals have no added dispersion term. The values are for supercells with no spin polarisation, and a state with opposite moments on two parts of the defect can be lower. A charged cell has a uniform background, and no correction, which would nearly cancel in a barrier.", "check_against_measurements": "The only measured barriers of interstitials in oxides were of H, Li and He in TiO₂, SnO₂ and In₂O₃. The methods agreed far better with each other than with those. The search can miss a lower form or path, which no later method would mend, and a measured barrier can include trapping or be along a harder direction.", "methods": [{"method": "r²SCAN", "program": "dft", "how": "Plane-wave PAW DFT, on the host's r²SCAN lattice, with the supercell fixed and all atoms free. Forms were relaxed from many starts and joined by climbing-image elastic bands, in r²SCAN at 420 eV, in 90 sites with one mean-value k-point. The search then went on from its low forms and hops in 240 sites with one mean-value k-point. In all it took 220 relaxations and 217 bands in r²SCAN. r²SCAN's barrier is from single points on the deciding structures, at 520 eV with 2×2×2 k-points. Those runs were made earlier, and aren't among the times below.", "known_error": "It missed 5 measured barriers in oxides by 0.42 eV on average (at worst 1.16 too low).", "doubts": ["Some of these results are doubtful; see the notes after them."], "barrier_eV": 1.36, "notes_on_the_results": {"doubts": ["r²SCAN's barrier changed by +0.31 eV from the smaller supercell to the larger, so it may not be converged in the cell's size.", "In r²SCAN a form with the displaced host atom further from the guest, or the host further rearranged, lies up to 0.4 eV below the lowest compact form. It isn't the zero here, so the barrier may be too low by that much, or the defect may break up before it travels."]}}, {"method": "HSE06", "program": "dft", "how": "r²SCAN's value, plus the change from r²SCAN to HSE06 in self-consistent single points, in 90 sites at 520 eV with one mean-value k-point.", "known_error": "It missed 5 measured barriers in oxides by 0.44 eV on average (at worst 1.17 too low).", "doubts": ["Some of these results are doubtful; see the notes after them."], "barrier_eV": 1.38, "notes_on_the_results": {"doubts": ["r²SCAN's value in the smaller cell, where this and the later corrections are taken, differs from the larger cell's by 0.31 eV."]}}, {"method": "RPA+ on r²SCAN's orbitals", "program": "dft", "how": "r²SCAN's value, plus the change from r²SCAN to exact exchange with random-phase correlation and a local short-range correction, evaluated once on r²SCAN's orbitals. That is for the whole cell of 90 sites at 500 eV, without the cores' correlation, at the one k-point (½, ½, 0).", "known_error": "It missed 5 measured barriers in oxides by 0.47 eV on average (at worst 1.16 too low). Another k-point moved its change by up to 0.24 eV in a test with a small gap, and by 0.03 or less in four others.", "barrier_eV": 1.38, "each_run_with_its_scf": ["26.6 minutes on 32 vCPUs, with 24 GiB", "22.5 minutes on 32 vCPUs, with 24 GiB"]}, {"method": "RPA+ on HSE06's orbitals", "program": "dft", "how": "HSE06's value, plus the change from HSE06 to exact exchange with random-phase correlation and a local short-range correction, evaluated once on HSE06's orbitals. That is for the whole cell of 90 sites at 500 eV, without the cores' correlation, at the one k-point (½, ½, 0).", "known_error": "It missed 5 measured barriers in oxides by 0.47 eV on average (at worst 1.16 too low). Other k-points moved its change by up to 0.05 eV in five hops in Si and Ge.", "barrier_eV": 1.39, "each_run_with_its_scf": ["28.2 minutes on 32 vCPUs, with 35 GiB", "27.5 minutes on 32 vCPUs, with 35 GiB"]}, {"method": "CCSD(T) embedded in RPA+", "program": "dft", "how": "The value in RPA+ on HSE06's orbitals, plus the change when coupled cluster with singles, doubles and perturbative triples replaces it for a region around the defect, in the same cell and at the same k-point. It keeps about 8 to 11 virtual natural orbitals for each occupied one, with an MP2 correction for more. The rest of the crystal stays in RPA+.", "known_error": "It missed 5 measured barriers in oxides by 0.46 eV on average (at worst 1.13 too low). A larger region or more virtual orbitals moved it by up to 0.03 eV in five simple closed-shell hops.", "why_null": "It wasn't run, since a region of whole shells, with all the nearest neighbours of the atoms that change, would have over about 48 occupied orbitals, the limit that was set for these machines' memory.", "barrier_eV": null}], "structures": {"about": "r²SCAN's places in the smaller cell, in Å, of the atoms near the change, at the minimum and then at the saddle, where like atoms are paired by nearness. The saddle needn't lie beside the minimum, so the arrows needn't show a single hop, and an atom's periodic image may be nearer to the guest than the place that is shown.", "unit_cell_ang": [[12.255, 0.0, 0.0], [0.0, 3.039, 0.0], [-1.386, 0.0, 5.64]], "supercell_ang": [[0.0, -9.117, 0.0], [7.513, -4.558, -5.64], [10.869, 0.0, 5.64]], "atoms": ["As 0.00 0.00 0.00 → -0.10 0.00 1.15", "Ga -2.05 0.00 -2.18 → -0.52 0.00 -1.83", "Ga 4.31 0.00 0.85 → 4.81 0.00 0.35", "O -0.30 1.34 1.25 → -0.40 1.64 1.51", "O -0.30 -1.34 1.25 → -0.40 -1.64 1.51", "O -1.05 0.00 -3.59 → -1.21 0.00 -3.47", "O 1.79 0.00 0.34 → 1.53 0.00 0.54", "O 5.98 0.00 1.49 → 6.01 0.00 1.65", "O -1.79 0.00 -0.34 → -1.42 0.00 -0.10", "O 0.30 -1.34 -1.25 → 0.32 -1.57 -1.38", "O 0.30 1.34 -1.25 → 0.32 1.57 -1.39", "O 4.11 1.48 -0.34 → 4.08 1.53 -0.38", "O 4.11 -1.48 -0.34 → 4.07 -1.53 -0.38", "O -3.42 -1.36 -2.18 → -3.47 -1.49 -2.09", "O -3.42 1.36 -2.18 → -3.47 1.49 -2.09", "O 6.43 0.00 -1.29 → 6.20 0.00 -1.14", "O 3.42 1.36 2.18 → 3.49 1.52 2.28", "O 3.42 -1.36 2.18 → 3.49 -1.52 2.29", "O 1.05 0.00 3.59 → 0.99 0.00 3.24", "O -2.63 0.00 2.19 → -2.35 0.00 2.17", "Ga -4.31 0.00 -0.85 → -4.10 0.00 -1.07", "Ga 2.05 0.00 2.18 → 2.49 0.00 2.18", "Ga 5.48 1.51 -1.66 → 5.43 1.59 -1.78", "Ga 5.48 -1.51 -1.66 → 5.43 -1.59 -1.78", "Ga -2.27 1.56 1.15 → -2.38 1.63 1.06", "Ga -2.27 -1.56 1.15 → -2.38 -1.63 1.06", "Ga 2.27 -1.56 -1.15 → 2.20 -1.62 -1.15", "Ga 2.27 1.56 -1.15 → 2.20 1.62 -1.16", "O 2.63 0.00 -2.19 → 2.49 0.00 -2.13", "Ga 6.90 -1.58 1.65 → 6.99 -1.58 1.78", "Ga 6.90 1.58 1.65 → 6.99 1.58 1.78", "Ga -0.66 2.98 -1.61 → -0.73 3.05 -1.69", "Ga -0.66 -2.98 -1.61 → -0.73 -3.06 -1.69", "Ga 3.89 3.07 1.00 → 3.93 3.05 1.07", "Ga 3.89 -3.07 1.00 → 3.93 -3.05 1.07", "Ga -0.75 1.54 -4.68 → -0.80 1.52 -4.62", "Ga -0.75 -1.54 -4.68 → -0.80 -1.53 -4.62", "Ga 0.66 -2.98 1.61 → 0.79 -3.10 1.69", "Ga 0.66 2.98 1.61 → 0.79 3.10 1.69", "O 1.13 -1.51 -4.31 → 1.10 -1.51 -4.25", "O 1.13 1.51 -4.31 → 1.10 1.51 -4.25"]}, "run_times": ["r²SCAN single point, in the DFT code, 2 runs (91 atoms): 12 s each on 16 vCPUs (AMD EPYC).", "HSE06 single point, in the DFT code, 2 runs (91 atoms): 48 to 49 s each on 16 vCPUs (AMD EPYC).", "RPA+ single point on r²SCAN's orbitals, in the DFT code, 2 runs (91 atoms): 1,353 to 1,596 s each on 32 vCPUs (AMD EPYC).", "RPA+ single point on HSE06's orbitals, in the DFT code, 2 runs (91 atoms): 1,653 to 1,695 s each on 32 vCPUs (AMD EPYC)."]}